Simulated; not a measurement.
{"material": "amorphous SiO₂/largely crystalline HfO₂ with an oxide layer of 75% Li and 25% Ca", "family": "dipole layers between amorphous silica and largely crystalline hafnia", "design": {"dopant": "Li", "codopant": "Ca", "share": 25}, "added_cations_1e14_per_cm2": {"Ca": 1.81, "Li": 5.44}, "method": "Learned potentials made this structure. NEP89 quenched the two films, and PET-MAD relaxed them, and then, with every mass set to 25 u, melted the middle of the stack at 5000 K, held it at 3200 K for 4.5 ps, cooled it to 1400 K in 9 ps and then to 100 K, and relaxed it. r²SCAN at 500 eV (PAW, Γ point, dipole correction) then relaxed it for up to 12 steps, towards 0.12 eV/Å. Atoms tagged 0 stayed where the potentials put them, and those tagged 2 moved as one body. The undoped stacks' and crystalline oxides' values were calculated beforehand in the DFT code, with the same PAW files. A threshold shift is the vacuum step of a blank, which is the same stack with a layer of HfO₂, less this stack's.", "check_against_measurements": "This method missed its check: for six elements, differences between mean shifts were 0.32 V off, where 0.25 was allowed and predicting no change gives 0.44. That supports a large change's direction, and not its size. The other quantities are unchecked. No measured shift was compared for Ca. No measured shift was compared for Li.", "limits": "There is no silicon channel, gate metal or fixed charge, and the layer was put at the interface by hand. The potentials have no explicit long-range electrostatics. PET-MAD's energies favour large dipoles more than r²SCAN's do, so it probably exaggerates differences between layers. The slab's free faces can set its gap. The melt's height is fixed by an assumed volume for each oxide, which the added thickness mostly repeats.", "note": "This is one small glass. Its step scatters from glass to glass by 0.6 to 1.2 V, depending on the layer, so only the mean of many is a prediction. A state's shares are as the DFT code divides it among the atoms, and another division would give other shares.", "zero_of_the_shifts": "The blank only adds HfO₂ to HfO₂, which should shift nothing, yet its vacuum step lies 0.26 ± 0.05 V from that of the stack with no layer, for an unknown cause. So the zero of these shifts is unsure by about that much, and those from the blank were mostly more negative than the measured ones.", "threshold_shift_of_all_cells_V": {"mean": -0.872, "standard_error": 0.086, "cells": 127, "mean_from_the_stack_with_no_layer": -0.613}, "r2SCAN": {"vacuum_step_hafnia_less_silica_eV": -0.454, "slab_gap_eV": 4.217, "highest_filled_state_shares": {"O": 0.96, "Si": 0.0, "Hf": 0.04, "Ca": 0.0, "Li": 0.0}, "lowest_empty_state_shares": {"O": 0.42, "Si": 0.0, "Hf": 0.57, "Ca": 0.0, "Li": 0.01}, "threshold_shift_V": -1.236, "largest_force_left_eV_per_angstrom": 0.116, "dopants": {"Ca": {"effective_coordination_number": 4.77, "oxygen_bond_angstrom": 2.324, "share_of_its_oxygens_on_Si": 1.0, "share_of_its_oxygens_on_Hf": 0.12}, "Li": {"effective_coordination_number": 3.77, "oxygen_bond_angstrom": 2.019, "share_of_its_oxygens_on_Si": 0.38, "share_of_its_oxygens_on_Hf": 0.75}}, "Si_O_Si_bridges": 41, "oxygens_on_one_Si": 14, "O_O_bonds": 0}, "structure_from_the_learned_potentials": {"cell_angstrom": [10.5, 10.5, 28.0], "elements": "O O O O O O O O O Si O O Si Si O Si Si Si O O O O O O O Si O O O O O Si O O O O O O O O O O Si Si Si O Si O O O Si O O O Si Si O O Si Si Si O Si O Si Si O O Si O Si Si O Hf O O O O O O O Hf Hf O O O Hf Hf O Hf O O O Hf Hf O Hf O O O Hf O O O O O O Hf O O O O Hf O O Hf O Hf Hf O O O O Hf O Hf O O O O O Hf O Hf Hf O Hf Hf O Hf O Hf O O Ca Li O O Li Li O O O Ca Li Li Li", "tags": "1001000100101011101011011101100011011110001100100000001011101111101100002221211212211121211222111111121212112122211111221221121112222212212221221111111111111", "positions_angstrom": [[4.678, 4.023, 10.929], [7.977, 2.748, 7.046], [0.426, 9.484, 7.628], [4.3, 5.307, 14.272], [2.584, 2.646, 5.918], [4.185, 0.449, 6.379], [9.515, 9.741, 5.441], [1.616, 5.599, 10.058], [2.039, 4.202, 7.944], [7.746, 1.691, 8.241], [9.078, 1.313, 12.054], [6.371, 1.012, 7.784], [2.582, 1.026, 9.627], [0.568, 9.525, 6.002], [8.808, 7.108, 15.142], [5.305, 5.214, 9.936], [0.556, 9.465, 10.996], [9.56, 9.828, 8.416], [3.661, 8.407, 10.408], [1.297, 8.131, 5.504], [8.615, 6.142, 10.32], [0.59, 2.377, 14.094], [8.597, 4.931, 5.804], [6.307, 0.452, 13.836], [7.612, 2.078, 9.824], [1.341, 6.435, 11.394], [0.085, 3.268, 6.416], [8.794, 8.116, 12.472], [5.855, 6.455, 10.79], [8.351, 9.051, 7.66], [9.152, 0.88, 8.246], [5.559, 10.349, 7.037], [2.663, 6.362, 12.349], [0.985, 7.935, 10.993], [2.138, 6.81, 7.68], [2.621, 2.421, 10.424], [9.662, 9.439, 10.001], [8.875, 3.839, 11.403], [0.903, 7.472, 16.275], [9.245, 4.48, 8.388], [2.243, 1.184, 8.07], [7.773, 6.522, 7.755], [9.013, 5.4, 11.761], [1.882, 3.38, 14.163], [9.147, 3.828, 6.88], [1.614, 5.299, 5.621], [3.587, 3.001, 11.596], [8.038, 7.598, 5.419], [1.598, 0.23, 5.668], [6.657, 4.666, 9.015], [1.607, 3.85, 6.426], [4.051, 5.562, 8.938], [10.165, 6.702, 6.784], [6.602, 9.758, 5.898], [8.149, 2.405, 11.34], [1.216, 6.734, 6.345], [0.046, 5.753, 12.129], [6.088, 7.884, 16.766], [4.68, 9.439, 9.819], [2.69, 1.112, 6.501], [8.1, 7.335, 13.657], [1.483, 0.013, 10.211], [5.782, 1.877, 13.334], [5.957, 9.61, 10.821], [2.903, 6.013, 13.956], [8.066, 5.465, 8.936], [6.78, 2.431, 12.159], [4.098, 0.497, 9.798], [8.619, 6.443, 6.382], [5.19, 9.317, 8.269], [2.451, 5.576, 8.692], [8.099, 9.102, 6.048], [5.402, 4.003, 20.764], [3.932, 7.503, 22.151], [2.637, 2.256, 22.526], [0.607, 4.559, 16.73], [5.079, 9.253, 22.577], [6.277, 6.07, 18.781], [8.008, 5.739, 13.021], [7.932, 4.004, 20.574], [1.174, 9.244, 18.988], [6.519, 5.753, 21.055], [1.268, 2.256, 21.052], [8.973, 10.034, 14.904], [1.036, 5.659, 18.996], [4.449, 9.659, 15.283], [1.269, 9.255, 21.049], [10.319, 3.972, 18.413], [10.33, 2.253, 22.578], [10.046, 0.707, 13.645], [1.628, 5.062, 14.435], [2.638, 9.258, 22.524], [2.636, 5.759, 22.525], [3.932, 0.503, 22.154], [9.882, 8.845, 16.321], [2.91, 7.496, 14.583], [1.337, 0.386, 18.076], [2.963, 2.934, 15.229], [1.109, 2.283, 18.87], [6.524, 2.009, 19.016], [1.915, 6.015, 17.306], [2.682, 7.505, 20.567], [8.716, 7.994, 17.62], [5.077, 5.752, 22.577], [9.774, 10.494, 17.64], [7.887, 5.756, 22.531], [4.543, 2.54, 17.487], [7.51, 6.339, 17.054], [0.152, 4.006, 20.765], [5.89, 9.388, 19.001], [0.153, 7.505, 20.764], [10.331, 9.255, 22.577], [9.183, 7.504, 22.157], [3.307, 10.452, 17.627], [8.78, 5.253, 18.152], [5.085, 7.654, 18.481], [6.464, 4.95, 16.094], [6.35, 9.55, 15.264], [3.931, 4.002, 22.155], [7.932, 0.505, 20.572], [8.917, 2.548, 18.11], [7.889, 2.257, 22.532], [7.934, 7.504, 20.573], [4.622, 3.883, 15.97], [6.603, 7.951, 13.942], [6.52, 2.255, 21.057], [5.739, 2.967, 14.477], [1.188, 10.103, 16.067], [3.283, 7.667, 17.576], [2.682, 0.505, 20.568], [5.404, 0.505, 20.765], [9.185, 0.503, 22.155], [0.154, 0.505, 20.761], [1.268, 5.756, 21.051], [2.803, 8.888, 16.052], [5.079, 2.254, 22.581], [6.52, 9.254, 21.054], [5.068, 0.784, 18.15], [5.406, 7.504, 20.764], [9.182, 4.004, 22.158], [7.888, 9.257, 22.53], [8.153, 0.826, 18.409], [2.68, 4.005, 20.57], [10.33, 5.755, 22.579], [7.648, 8.249, 10.602], [9.388, 7.296, 19.208], [3.6, 5.023, 17.328], [4.432, 1.798, 12.356], [10.47, 5.833, 15.256], [6.379, 4.834, 14.111], [2.532, 3.565, 12.664], [0.521, 9.975, 12.527], [6.7, 0.337, 16.957], [4.708, 7.774, 12.232], [5.7, 1.052, 10.804], [3.739, 3.802, 18.861], [7.462, 3.793, 18.638]]}, "structure_after_r2SCAN": {"cell_angstrom": [10.5, 10.5, 28.0], "elements": "O O O O O O O O O Si O O Si Si O Si Si Si O O O O O O O Si O O O O O Si O O O O O O O O O O Si Si Si O Si O O O Si O O O Si Si O O Si Si Si O Si O Si Si O O Si O Si Si O Hf O O O O O O O Hf Hf O O O Hf Hf O Hf O O O Hf Hf O Hf O O O Hf O O O O O O Hf O O O O Hf O O Hf O Hf Hf O O O O Hf O Hf O O O O O Hf O Hf Hf O Hf Hf O Hf O Hf O O Ca Li O O Li Li O O O Ca Li Li Li", "tags": "1001000100101011101011011101100011011110001100100000001011101111101100002221211212211121211222111111121212112122211111221221121112222212212221221111111111111", "positions_angstrom": [[4.626, 4.122, 10.937], [7.977, 2.748, 7.046], [0.426, 9.484, 7.628], [4.24, 5.433, 14.11], [2.584, 2.646, 5.918], [4.185, 0.449, 6.379], [9.515, 9.741, 5.441], [1.523, 5.64, 9.994], [2.039, 4.202, 7.944], [7.746, 1.691, 8.241], [8.974, 1.379, 12.145], [6.371, 1.012, 7.784], [2.541, 1.057, 9.632], [0.568, 9.525, 6.002], [8.549, 7.215, 15.049], [5.31, 5.246, 9.925], [0.479, 9.531, 11.018], [9.56, 9.828, 8.416], [3.569, 8.384, 10.302], [1.297, 8.131, 5.504], [8.608, 6.187, 10.287], [0.406, 2.595, 14.002], [8.597, 4.931, 5.804], [6.201, 0.564, 13.589], [7.604, 2.064, 9.833], [1.269, 6.494, 11.321], [0.085, 3.268, 6.416], [8.724, 8.123, 12.365], [5.866, 6.509, 10.736], [8.351, 9.051, 7.66], [9.152, 0.88, 8.246], [5.559, 10.349, 7.037], [2.631, 6.4, 12.198], [0.926, 8.006, 10.979], [2.138, 6.81, 7.68], [2.597, 2.497, 10.335], [9.618, 9.476, 10.002], [8.869, 3.886, 11.346], [0.64, 7.783, 15.884], [9.245, 4.48, 8.388], [2.243, 1.184, 8.07], [7.773, 6.522, 7.755], [8.968, 5.444, 11.732], [1.722, 3.541, 14.038], [9.147, 3.828, 6.88], [1.614, 5.299, 5.621], [3.499, 3.111, 11.533], [8.038, 7.598, 5.419], [1.598, 0.23, 5.668], [6.657, 4.666, 9.015], [1.607, 3.85, 6.426], [4.051, 5.562, 8.938], [10.165, 6.702, 6.784], [6.602, 9.758, 5.898], [8.105, 2.462, 11.358], [1.216, 6.734, 6.345], [-0.002, 5.822, 12.115], [5.778, 8.062, 16.464], [4.602, 9.432, 9.786], [2.69, 1.112, 6.501], [7.937, 7.409, 13.526], [1.415, 0.089, 10.241], [5.685, 2.029, 13.248], [5.849, 9.57, 10.825], [2.848, 6.145, 13.806], [8.066, 5.465, 8.936], [6.708, 2.66, 12.128], [4.041, 0.492, 9.816], [8.619, 6.443, 6.382], [5.19, 9.317, 8.269], [2.451, 5.576, 8.692], [8.099, 9.102, 6.048], [4.966, 4.29, 20.37], [3.497, 7.791, 21.757], [2.201, 2.544, 22.132], [0.197, 4.875, 16.355], [4.643, 9.541, 22.183], [5.909, 6.286, 18.471], [7.93, 5.776, 12.968], [7.496, 4.292, 20.18], [0.731, 9.572, 18.513], [6.083, 6.041, 20.661], [0.832, 2.544, 20.658], [8.638, 10.104, 14.725], [0.76, 5.955, 18.59], [4.246, 9.837, 14.952], [0.834, 9.543, 20.655], [9.959, 4.296, 18.049], [9.895, 2.541, 22.184], [10.019, 0.765, 13.739], [1.571, 5.241, 14.337], [2.202, 9.546, 22.13], [2.2, 6.047, 22.131], [3.497, 0.791, 21.76], [9.61, 9.09, 16.187], [2.808, 7.644, 14.366], [1.004, 0.749, 17.672], [2.8, 3.074, 15.095], [0.71, 2.592, 18.494], [6.185, 2.281, 18.632], [1.61, 6.277, 16.884], [2.247, 7.793, 20.173], [8.318, 8.386, 17.42], [4.642, 6.04, 22.183], [9.485, 10.957, 17.19], [7.451, 6.044, 22.137], [4.134, 2.817, 17.383], [7.237, 6.605, 16.786], [-0.284, 4.293, 20.371], [5.374, 9.611, 18.63], [-0.282, 7.793, 20.37], [9.895, 9.542, 22.183], [8.748, 7.792, 21.763], [2.939, 10.761, 17.162], [8.507, 5.683, 18.004], [4.684, 7.832, 18.114], [6.302, 5.056, 15.987], [6.171, 9.699, 15.028], [3.496, 4.29, 21.761], [7.497, 0.792, 20.178], [8.52, 2.938, 17.701], [7.453, 2.544, 22.138], [7.498, 7.791, 20.179], [4.42, 4.071, 15.848], [6.446, 8.044, 13.733], [6.084, 2.543, 20.663], [5.588, 3.036, 14.461], [0.835, 10.456, 15.507], [2.917, 7.986, 17.195], [2.246, 0.793, 20.174], [4.969, 0.793, 20.371], [8.749, 0.791, 21.761], [-0.282, 0.792, 20.367], [0.832, 6.044, 20.657], [2.514, 9.208, 15.658], [4.643, 2.541, 22.187], [6.085, 9.542, 20.66], [4.708, 0.999, 17.864], [4.971, 7.791, 20.37], [8.747, 4.292, 21.764], [7.452, 9.545, 22.136], [7.829, 1.186, 18.029], [2.244, 4.293, 20.176], [9.894, 6.043, 22.185], [7.573, 8.278, 10.495], [8.936, 7.46, 18.899], [3.358, 5.372, 17.042], [4.33, 1.917, 12.297], [10.221, 6.053, 14.853], [6.297, 4.85, 14.007], [2.387, 3.679, 12.542], [0.434, 10.039, 12.543], [6.37, 0.569, 16.67], [4.642, 7.826, 12.159], [5.625, 0.989, 10.878], [3.408, 4.148, 18.612], [7.056, 4.123, 18.239]]}, "run_times": ["melt and quench of 2 cells with the learned potential PET-MAD, 64 runs (157 atoms): 1,968 to 5,883 s each on 4 vCPUs (AMD EPYC, Intel Xeon).", "r²SCAN relaxation, 127 runs (157 atoms): 94 to 970 s each on 16 vCPUs (AMD EPYC, Intel Xeon).", "HSE06 single point, 4 runs (157 atoms): 369 to 795 s each on 16 vCPUs (AMD EPYC, Intel Xeon)."]}